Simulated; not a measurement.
{"material": "amorphous Sb₃₁Te₃₇Se₃₂", "family": "selector and phase-change alloys", "design": {"base": "Sb", "second": "Te", "second_percent": 37, "third": "Se", "third_percent": 32, "fourth": null, "fourth_percent": 0}, "nominal_atomic_percent": {"Sb": 31.0, "Se": 32.0, "Te": 37.0}, "method": "A learned potential (a NEP) cooled 6 melts of about 99 atoms (starting temperature 1200 K) at 0.7 to 2.1 K/ps, under 0.3 GPa, and another, PET-MAD, annealed them. r²SCAN+rVV10 then relaxed each glass's atoms and volume at 0 K. The melts were cooled under a load, which was chosen to bring six trial glasses near their measured densities. So fast a quench leaves more disorder than a real glass has, and the composition may really crystallise or unmix. The cells were relaxed in r²SCAN+rVV10 at one k-point, without spin, first by VASP and then more tightly by our DFT code, which moved a cell's atoms by up to 1.38 Å. The density, the neighbours, the spectrum and HSE06's levels are our DFT code's, of the cells as it left them. The moduli, the formation energy and any dielectric constant are VASP's, of the cells as VASP had left them. A cell counts as relaxed if no force is over 0.15 eV/Å. A learned potential proposes how the ions follow a strain or a field, and directions in which it slides are pinned. That can leave one cell's modulus a fifth too high. The moduli are Voigt's averages, an upper bound. Neighbours are counted within 0.4 Å of the sum of their covalent radii but not across four-membered rings, and their means are over the atoms. The mean bond length averages each kind of bond's median. The formation energy is from the elements' crystals and molecules, whose runs had their own cutoff and k-meshes, with no correction. The electrons' responses are plain r²SCAN's. The spectrum is our DFT code's, of independent electrons on a 2×2×2 mesh, with the empty bands raised by HSE06's shift. Tauc's line is fitted where α is 100,000 to 400,000 per cm. The index is at 1550 nm, from that spectrum alone. The index leaves out the defects' absorption, below the Tauc gap or under 0.25 eV in r²SCAN. From that cut up to the foot of the range of Tauc's fit, or to 0.2 eV above the cut if that is higher, ε₂ is capped by a curve of Tauc's form, (1 − cut/E)², which is scaled to meet the spectrum there, so that ε₂ falls to zero with no step. That shape is a choice. The index's standard error holds the cut and the cap still. A nearly gapless cell's index can be a fifth from the others'. In plain r²SCAN the mean gap of the cells is 0.58 eV at Γ, but 0.43 eV on the spectrum's mesh, so a gap at Γ can overstate a cell's band gap.", "check_against_measurements": {"summary": "Against measurements on chalcogenide films and glasses, this method's mean error, and its root-mean-square error in a change, were: density 3% low and 4% (32 cases, and 1 with no value); Young's modulus 14% low and 20% (32 cases); index 7% high and 11% (18 cases); dielectric constant κ 4% high and 24% (8 cases, and 2 with no value); Tauc gap 22% low and 29% (27 cases). Over amorphous materials of all sorts, they were 1% high and 2% for 50 bond lengths, and 1% high and 13% for 53 coordination numbers. Between like materials the Tauc gap did no better than predicting no change. There were too few cases to judge dielectric constant κ. No formation energy or thermal conductivity was compared. The check didn't have the cap on the spectrum, or our DFT code's relaxation, spectra and levels, so the errors with those are untested.", "properties": {"density": {"bar": "met", "least_change_taken_as_resolved": "10%"}, "Young's modulus": {"bar": "missed, with an error in a change of 20%, against a bar of 13% and 44% for predicting no change", "least_change_taken_as_resolved": "22%"}, "refractive index": {"bar": "missed, with an error in a change of 11%, against a bar of 3.5% and 22% for predicting no change", "least_change_taken_as_resolved": "13%"}, "mean bond length": {"bar": "missed, with an error in a change of 2.7% among films, against a bar of 2% and 22% for predicting no change", "least_change_taken_as_resolved": "4%"}, "mean coordination number": {"bar": "missed, with an error in a change of 13% (15% among films), against a bar of 10% and 69% for predicting no change", "least_change_taken_as_resolved": "17%"}}, "failed": {"Tauc gap, between like materials": "an error in a change of 29%, against a bar of 9% and 24% for predicting no change"}}, "caution": "Some of these results are doubtful; see the notes after them.", "density_g_per_cm3": {"mean": 5.52, "standard_error": 0.014, "cells": 5}, "youngs_modulus_gpa": null, "refractive_index": {"mean": 4.066, "standard_error": 0.046, "cells": 5}, "tauc_gap_ev": {"mean": 0.868, "standard_error": 0.046, "cells": 5}, "mean_coordination": {"mean": 2.535, "standard_error": 0.035, "cells": 5}, "mean_bond_length_angstrom": {"mean": 2.752, "standard_error": 0.006, "cells": 5}, "formation_energy_ev_per_atom": {"mean": -0.069, "standard_error": 0.004, "cells": 5}, "reuss_lower_bound_on_youngs_modulus_gpa": null, "neighbours": {"Sb": {"Se": {"number": 2.019, "median_distance_angstrom": 2.644}, "Te": {"number": 1.24, "median_distance_angstrom": 2.907}}, "Se": {"Sb": {"number": 1.956, "median_distance_angstrom": 2.644}, "Te": {"number": 0.157, "median_distance_angstrom": 2.617}}, "Te": {"Sb": {"number": 1.038, "median_distance_angstrom": 2.907}, "Se": {"number": 0.136, "median_distance_angstrom": 2.617}, "Te": {"number": 1.12, "median_distance_angstrom": 2.823}}}, "spectrum": {"note": "Near and below the gap it includes the defect states that so fast a quench leaves. There one cell's transition can dominate, and so coarse a mesh can exaggerate it. Points that those lowest transitions dominate are left out.", "photon_energy_ev": [0.9, 1.4, 1.9, 2.4, 2.9, 3.4, 3.9], "epsilon_2": [2.604, 6.666, 13.375, 17.619, 18.274, 16.174, 13.369]}, "each_cells_hse06_gap_between_levels_at_gamma_ev": [1.071, 0.456, 0.592, 0.979, 1.055], "hse06_shift_of_the_spectrum_ev": 0.304, "each_cells_refractive_index": [3.975, 4.12, 3.935, 4.161, 4.136], "notes_on_the_results": {"why_null": "Values of youngs_modulus_gpa and reuss_lower_bound_on_youngs_modulus_gpa that aren't known to be sound are left out.", "remarks": ["1 of the 6 melts showed Bragg peaks at first, and ended amorphous only when cooled again, faster.", "1 of the 6 melts ended with crystallites or stacked layers, and is left out.", "Cell 1 gave no response to a field. As VASP had left it, its gap in r²SCAN is under 0.25 eV, which is too narrow for a finite field.", "Cell 2 gave no response to a field. As VASP had left it, its gap in r²SCAN is under 0.25 eV, which is too narrow for a finite field.", "Cell 3 gave no response to a field. As VASP had left it, its gap in r²SCAN is under 0.25 eV, which is too narrow for a finite field.", "HSE06's highest filled and lowest empty levels at Γ may be a defect's.", "HSE06's shift is how much further apart it puts the six levels on each side of the gap, on average, than r²SCAN does.", "Tauc's line is fitted to the cells' mean r²SCAN spectrum of independent electrons, raised by HSE06's shift, where α is 100,000 to 400,000 cm⁻¹.", "The cells that have a spectrum have a mean density of 5.520 g/cm³.", "The index depends on the place and the shape of its cut. With a linear ramp from 0.2 eV below the cut to 0.2 eV above it, in place of the cap, it would be 4.171."]}, "run_times": ["melt and quench on a learned NEP in LAMMPS, and an anneal on PET-MAD-S 1.6, 6 runs (97 to 103 atoms): 1,170 to 1,366 s each on 4 vCPUs (AMD EPYC).", "r²SCAN+rVV10 relaxation in our DFT code, 5 runs (97 to 103 atoms): 94 to 288 s each on 8 vCPUs (AMD EPYC, Intel Xeon).", "r²SCAN optical spectrum and HSE06 levels in our DFT code, 5 runs (97 to 103 atoms): 134 to 300 s each on 16 vCPUs (AMD EPYC, Intel Xeon)."]}